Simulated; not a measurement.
{"formula": "YAgZrS4", "space_group": "Imma", "property": "surface energy and band edges", "of": {"face": "(1 1 0)", "terminations": ["half a plane of Ag, with S at 1.23 Å beneath it as cut", "half a plane of Ag, with S at 1.23 Å beneath it as cut"]}, "method": {"name": "r²SCAN on a slab, with HSE06 for the band edges that are marked so", "program": "dft", "known_error": "In our tests on ten faces, ionisation energies were on average 0.4 eV off in HSE06 and 0.8 in r²SCAN, and up to 1.1 and 1.7 too low (MgO), and seven faces' affinities 0.3 and 0.4 eV off on average, and up to 0.9 and 1.2; the surface energy is untested."}, "notes": ["The cut leaves half of one plane on each side, and a face that ends in a whole plane can have very different values.", "The cut breaks 3.3 Ag–S (2.54 to 2.56 Å), 3.3 Y–S (2.71 Å) and 3.3 Zr–S (2.60 Å) bonds per nm², for the two new faces together.", "The slab's two sides end in the same planes, but their atoms may lie differently, so its energy and stress are their means, and any pair of numbers has one for each.", "The slab is bare and stoichiometric. A learned potential (PET-OMat) chose its cut and starting positions, from which r²SCAN relaxed it, with its middle held. A reconstruction may have been missed.", "The remaining notes are on the crystal's structure and ground state.", "r²SCAN puts Cu's and Ag's filled d levels too high, so such a compound's gap is typically 0.6 to 1.1 eV too narrow, and can close."], "caution": "Some of these results are doubtful; see the notes after them.", "values": {"mean_surface_energy_J_per_m2": 0.53, "ionisation_energy_eV": [5.49, 5.49], "electron_affinity_eV": [4.6, 4.6], "ionisation_energy_hse06_eV": [5.87, 5.86], "electron_affinity_hse06_eV": [4.41, 4.41], "mean_tensile_surface_stress_averaged_over_directions_N_per_m": -0.1, "outer_atoms_move_out_from_slab_middle_A": [{"Ag": -1.29}, {"Ag": -1.26}]}, "structure": {"cell": {"a": 7.612, "b": 7.895, "c": 11.025}, "sites": [["Ag", "4e", 0, 0.25, 0.6283], ["Y", "4a", 0, 0, 0], ["Zr", "4c", 0.25, 0.25, 0.25], ["S", "8h", 0, 0.0256, 0.2485], ["S", "8i", 0.243, 0.25, 0.0181]], "relaxed_in": "r²SCAN", "starting_structure": "a calculated one from the Alexandria database", "slab": {"atoms": 84, "thickness_A": 16.4, "surface_cell": {"a": 7.78, "b": 15.55, "gamma": 89.7}}}, "ground_state": {"method": "r²SCAN", "program": "dft", "energy_above_hull_meV_per_atom": 0, "magnetic_order": "none"}, "notes_on_the_results": {"notes": ["Relaxing moves Ag atoms by up to 1.4 Å, so the values are of a face that has rearranged, and may no longer end as it was cut.", "Another cut of this face, which the learned potential puts about as low or lower, wasn't calculated to the end or failed a check."]}, "run_times": {"this_property": ["The learned potential PET-OMat, first guess at the structure, which DFT may not use (14 atoms): 9 s on 4 vCPUs (AMD EPYC).", "The learned potential PET-OMat, screening and relaxations of candidate slabs, 3 runs (at most 128 atoms): from 1.7 min (1 face) to 13 min (12 faces) on 16 vCPUs (AMD EPYC), summing to 16 min.", "r²SCAN single point, 18 runs: from 18 s (28 atoms, 56 k-points) to 3.2 min (84 atoms, 28 k-points, cell with vacuum) on 16 vCPUs (AMD EPYC), summing to 16 min.", "r²SCAN single point, 4 runs: from 26 s (14 atoms, 112 k-points) to 55 s (28 atoms, 16 k-points, cell with vacuum) on 4 vCPUs (AMD EPYC), summing to 2.4 min.", "r²SCAN relaxation in a fixed cell, 6 runs (cell with vacuum): from 27 s (28 atoms, 9 k-points, 6 steps) to 2.3 min (84 atoms, 6 k-points, 10 steps) on 16 vCPUs (AMD EPYC), summing to 8.1 min.", "r²SCAN single point with band energies, 3 runs (cell with vacuum): from 48 s (42 atoms, 16 k-points, bands at 16 k-points) to 3.0 min (84 atoms, 8 k-points, bands at 17 k-points) on 16 vCPUs (AMD EPYC), summing to 5.8 min.", "r²SCAN single point with band energies, 2 runs (14 atoms, bands at 1 k-point): 14 s (48 k-points) and 17 s (4×4×4 k-mesh) on 4 vCPUs (AMD EPYC).", "HSE06 single point, 4 runs: from 23 s (14 atoms, 48 k-points) to 6.4 min (56 atoms, 6 k-points, cell with vacuum) on 16 vCPUs (AMD EPYC), summing to 13 min.", "Together these used 16 vCPU-hours.", "These runs were for 5 cuts of its faces together."]}}